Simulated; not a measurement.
{"formula": "Rb3AuGe4", "space_group": "Pmmn", "property": "electric field gradients and quadrupole couplings", "method": {"name": "r²SCAN", "program": "dft", "known_error": "These runs use's own PAW data, which differ from the ground state's."}, "notes": ["The gradients are for atoms at rest. Vzz is the tensor's principal value of largest size. A coupling is the size of eQVzz/h, for the isotope's tabulated quadrupole moment Q (Stone, IAEA, INDC(NDS)-0833, 2021). A site's number counts its element's sites in the structure's order.", "Spin–orbit coupling is left out, which can move the gradients at and beside Au. In our tests it moved some heavy elements' by next to nothing, and Bi's in Bi₂Se₃ by over half.", "The remaining notes are on the crystal's structure and ground state.", "In an intermetallic compound, boride, carbide or silicide of a transition metal, the gap in r²SCAN can be too wide as well as too narrow."], "values": {"sites": {"Rb1": {"Vzz_1e21_V_per_m2": 7.65, "asymmetry": 0.75, "isotope": "87Rb", "quadrupole_coupling_size_MHz": 24.7, "highest_NQR_line_MHz": 13.5}, "Rb2": {"Vzz_1e21_V_per_m2": -4.47, "asymmetry": 0.39, "isotope": "87Rb", "quadrupole_coupling_size_MHz": 14.4, "highest_NQR_line_MHz": 7.39}, "Au": {"Vzz_1e21_V_per_m2": -46.6, "asymmetry": 0.11, "Vzz_axis": "along c", "isotope": "197Au", "quadrupole_coupling_size_MHz": 616, "highest_NQR_line_MHz": 309}, "Ge1": {"Vzz_1e21_V_per_m2": 5.42, "asymmetry": 0.32, "isotope": "73Ge", "quadrupole_coupling_size_MHz": 25.7, "highest_NQR_line_MHz": 4.25}, "Ge2": {"Vzz_1e21_V_per_m2": 4.77, "asymmetry": 0.09, "isotope": "73Ge", "quadrupole_coupling_size_MHz": 22.6, "highest_NQR_line_MHz": 3.77}}}, "structure": {"origin_choice": 2, "cell": {"a": 6.943, "b": 12.505, "c": 6.136}, "sites": [["Rb", "2a", 0.25, 0.25, 0.0705], ["Rb", "4e", 0.25, 0.0149, 0.6661], ["Au", "2b", 0.25, 0.75, 0.8096], ["Ge", "4e", 0.25, 0.6404, 0.1724], ["Ge", "4f", 0.5543, 0.25, 0.5576]], "relaxed_in": "r²SCAN", "starting_structure": "a measured one from the Crystallography Open Database"}, "ground_state": {"method": "r²SCAN", "program": "dft", "energy_above_hull_meV_per_atom": 0, "magnetic_order": "none"}, "notes_on_the_results": {"notes": ["By Löwdin's projections in the DFT code, Au's d orbitals hold 9.69 electrons, and dxy + dx²−y² − (dxz + dyz)/2 − dz² is +0.14, with z along the axis of Vzz. These counts move charge from anions to cations, so they compare only between sites with like neighbours, and to about 0.03 electron. A positive imbalance makes Vzz more positive, but uneven p orbitals, which aren't counted, often outweigh it.", "The gradient at Au is less sure than the known error says. Those of linear gold(I) were 11 to 38% too small, and those of square-planar gold(III) up to 1.9 mm/s off, most of all where the measured one is near zero."]}, "run_times": {"this_property": ["r²SCAN single point with electric field gradients (16 atoms, 72 k-points): 40 s on 4 vCPUs (Intel Xeon).", "r²SCAN single point (16 atoms, 72 k-points): 67 s on 4 vCPUs (AMD EPYC).", "Together these used 7.1 vCPU-minutes."]}}